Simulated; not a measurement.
{"material": "amorphous Si₈₂Al₁₈ oxynitride with 68% N", "nominal_atomic_percent": {"Al": 7.42, "N": 39.96, "O": 18.81, "Si": 33.81}, "how_its_cells_were_made": "The learned potential PET-MAD-S 1.6 cooled 6 melts of about 98 atoms (starting temperature 3700 to 4000 K) at 82 to 89 K/ps, with its pressure corrected to DFT's, to 45% of their starting temperature, and then to 300 K in a few ps. VASP, in r²SCAN+rVV10 without spin, then relaxed each glass's atoms and volume at 0 K. Springs kept the hot anions from pairing. So fast a quench leaves more disorder than a real glass has, and the composition may really crystallise or unmix.", "cells": 6, "density": {"method": "The volume that VASP's r²SCAN+rVV10 gave after the learned potential's quench.", "known_error": "It was 4% from the measured density (root mean square) in 45 oxide glasses and dense films.", "g_per_cm3": 2.94}, "thermal_conductivity": {"method": "Calculated by the harmonic theory of Allen and Feldman, in r²SCAN+rVV10 without spin, by our plane-wave PAW DFT code. That relaxed each cell's atoms again at its volume, to 0.003 eV/Å, and found its force constants by perturbation theory, at 500 eV and Γ. They were interpolated to 4×4×4 wavevectors, with the long-ranged forces of the Born charges. A mode's diffusivity sums its couplings to the others by the heat flux, and we gave that sum's delta function a Gaussian's standard deviation of 1.7 to 1.8 meV, which is four spacings of the lower half of the modes. The modes have Bose–Einstein statistics, and the structure is frozen at every temperature. Anharmonicity, the long free paths of sound waves, any electrons' heat and a film's interfaces are left out.", "known_error": "It usually reads low, and it failed its check on films. For about 55 bulk oxide glasses at room temperature, it gave a median 0.8 of the measured value, and 0.65 to 1.1 for eight in ten. About a quarter of those were measured as diffusivities, which we multiplied by our own heat capacities. For 19 oxide and nitride films the median was 0.8 too, but that range was 0.5 to 1.6, and it predicted the changes between one laboratory's films no better than assuming none. In–Zn and In–Ga–Zn oxides read 0.45 to 0.75, and no oxide of Hf or Zr could be checked. Other temperatures are nearly unchecked, and the cold values can be much lower still, as Si₃N₄'s was at 100 K.", "numerical_tests": "In tests on three to fourteen oxide cells each, other k-points, a higher cutoff or HSE06 moved the value at 300 K by under 2%. Twice the atoms moved Al₂O₃'s by 2%, and SiO₂'s by −1 ± 8%. VASP's force constants, with our own sum, agreed within 3% in two cells.", "cautions": ["Some of these results are doubtful; see the notes after them."], "at_300_k_w_per_m_k": 1.3, "its_standard_error_over_the_cells": 0.02, "by_cell_at_300_k_w_per_m_k": {"1": 1.33, "2": 1.33, "3": 1.3, "4": 1.25, "5": 1.32, "6": 1.25}, "thermal_diffusivity_at_300_k_mm2_per_s": 0.622, "by_temperature_w_per_m_k": {"100 K": 0.484, "150 K": 0.775, "200 K": 1.0, "250 K": 1.17, "300 K": 1.3, "400 K": 1.47, "500 K": 1.57, "600 K": 1.64}, "notes_on_the_results": {"cautions": ["In every cell, halving or doubling the Gaussian changes the value at 100 K by 11 to 18%."]}}, "minimum_thermal_conductivity": {"method": "Cahill and Pohl's formula, for comparison, with the speeds of sound from Voigt's averages of VASP's r²SCAN+rVV10 elastic constants. For those a learned potential proposed how the ions follow a strain.", "known_error": "For about 75 oxides and nitrides, the value at 300 K was a median 1.0 times the measured one, and 0.7 to 1.6 for eight in ten. Such cells' Young's moduli average about a fifth under the measured ones, so the speeds are probably a tenth low.", "longitudinal_and_transverse_speeds_km_per_s": [9.14, 5.22], "at_300_k_w_per_m_k": 1.5, "at_high_temperature_w_per_m_k": 2.2}, "thermodynamics": {"method": "Our harmonic sums over the same r²SCAN+rVV10 modes of our DFT code, at constant volume.", "known_error": "They weren't checked against measurements. They leave out anharmonicity, expansion, the glass transition and the configurational entropy.", "heat_capacity_j_per_g_k": {"100 K": 0.181, "150 K": 0.336, "200 K": 0.479, "250 K": 0.603, "300 K": 0.707, "400 K": 0.863, "500 K": 0.966, "600 K": 1.03}, "vibrational_entropy_at_300_k_j_per_k_and_mole_of_atoms": 10.9, "zero_point_energy_mev_per_atom": 107.0}, "vibrations": {"method": "Our sums over the same harmonic r²SCAN+rVV10 modes and Allen–Feldman diffusivities of our DFT code, with the cells pooled. A participation ratio is 1 where all atoms share a mode's energy equally.", "known_error": "They weren't checked against measurements. In four cells of various glasses, VASP's wavenumbers agreed within about 5 cm⁻¹ (root mean square). So small a cell describes the lowest band poorly, and overstates a localised mode's participation ratio.", "columns": ["per cent of the modes", "their mean diffusivity in mm²/s", "per cent of the conductivity at 300 K", "their mean participation ratio at Γ", "per cent of the infrared intensity at Γ, by the Born charges of every cell"], "by_wavenumber_per_cm": {"0 to 100": [1.2, 2.419, 7.8, 0.2, 0.0], "100 to 200": [8.2, 0.915, 20.1, 0.46, 0.6], "200 to 300": [12.4, 0.742, 23.1, 0.47, 1.6], "300 to 400": [13.5, 0.655, 19.9, 0.48, 4.0], "400 to 500": [12.0, 0.537, 12.5, 0.48, 7.0], "500 to 600": [8.6, 0.466, 6.5, 0.42, 5.6], "600 to 700": [8.9, 0.355, 4.2, 0.37, 8.8], "700 to 800": [8.8, 0.241, 2.3, 0.3, 15.5], "800 to 900": [7.8, 0.225, 1.4, 0.22, 20.3], "900 to 1000": [7.1, 0.228, 1.0, 0.19, 16.5], "1000 to 1100": [6.2, 0.244, 0.7, 0.17, 13.2], "1100 to 1200": [4.3, 0.236, 0.4, 0.12, 5.8], "1200 to 1300": [1.0, 0.103, 0.0, 0.04, 1.2]}}, "dielectric_response": {"method": "Perturbation theory in r²SCAN+rVV10 by our DFT code, on a shifted 2×2×2 mesh, with the ions' part from the harmonic modes at Γ. One soft mode can dominate that part in a cell, so these are medians over every cell.", "known_error": "These weren't themselves checked against measurements. In 356 oxide cells both constants were a median 2% above those of a method in VASP, whose static constant erred by about 25% against measured oxides. That one was 1.6 to 1.8 times too high for five of nine films with much La or Zr, and only 0.4 to 0.6 of the four highest measured constants, those of Nb₂O₅, SrTa₂O₆, LaLuO₃ and a bismuth borate.", "electronic_dielectric_constant": 3.56, "static_dielectric_constant": 7.65, "mean_born_charges_e": {"Al": 2.77, "N": -2.32, "O": -1.97, "Si": 3.23}}, "run_times": ["r²SCAN+rVV10 relaxation, perturbation theory with a field and Allen–Feldman sums in our DFT code, 6 runs (97 to 102 atoms): 325 to 431 s each on 16 vCPUs (AMD EPYC)."]}